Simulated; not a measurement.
{"series": "Capture at the (0/-1) level of N_C in 4H-SiC, alone and with a neighbouring defect", "what_changes": "the neighbour", "about": "These values are gathered from the members' own records, and the series may have further members that aren't given here. A pair of members is compared in the methods that have both. The methods disagree on it if two put it in opposite orders, each by more than any stated margin, and it's otherwise too close to tell if one is within that margin. Signs are counted likewise. A percentage is null where the mean size is within the margin. Agreement between methods doesn't show that they're right.", "quantities": [{"quantity": "the level above the valence band, in eV", "methods_and_checks": ["DFT, in supercells of 120 to 224 sites, with the screened hybrid HSE06, r²SCAN with 1/ε∞ of exact exchange (DD-r²SCAN), the middle-range hybrid HISS and plain r²SCAN. Each has its own band edges and its own curves, along the line between the two charges' minima. A small v is a vacancy. HSE06's levels passed their lab check, missing 55 measured ones, mostly in Si, Ge and GaN, by 0.13 eV on average (10% of the gap), while HISS's and r²SCAN's failed it. HSE06's differences within a host missed by 0.14 eV, nearly their own mean size, its only three in oxides were about 0.4 eV too shallow, and no gate oxide or silicon nitride was checked."], "members": [{"member": "N_C–v_C", "note": "It lies on the hexagonal site of C and the quasi-cubic site of C.", "HSE06": 2.1, "DD-r²SCAN": 2.26, "HISS": 2.43, "r²SCAN": 1.73}, {"member": "N_C–v_Si", "note": "It lies on the hexagonal site of C and the quasi-cubic site of Si. Its own record has further notes.", "HSE06": 1.45, "DD-r²SCAN": 1.66, "HISS": 1.93, "r²SCAN": 1.03}, {"member": "Be_Si–N_C", "note": "It lies on the hexagonal site of C and the hexagonal site of Si.", "HSE06": 0.49, "DD-r²SCAN": 0.66, "HISS": 0.79, "r²SCAN": 0.22}, {"member": "C_Si–N_C", "note": "It lies on the hexagonal site of C and the quasi-cubic site of Si.", "HSE06": 2.85, "DD-r²SCAN": 3.08, "HISS": 3.3, "r²SCAN": 2.49}, {"member": "F_C–N_C", "note": "It lies on the hexagonal site of C and the quasi-cubic site of C. Its own record has further notes. In F_C–N_C(0), F has left its site. In F_C–N_C(-1), F has left its site.", "HSE06": 3.02, "DD-r²SCAN": 3.1, "HISS": 3.41, "r²SCAN": 2.53}, {"member": "Mg_Si–N_C", "note": "It lies on the hexagonal site of C and the quasi-cubic site of Si. Its own record has further notes.", "HSE06": 0.69, "DD-r²SCAN": 0.85, "HISS": 0.95, "r²SCAN": 0.43}, {"member": "N_C–Si_C", "note": "It lies on the hexagonal site of C and the quasi-cubic site of C. 0 is never the stable charge. It's outside the gap in r²SCAN.", "HSE06": 3.07, "DD-r²SCAN": 3.26, "HISS": 3.42, "r²SCAN": 2.69}, {"member": "Cl_C–N_C", "note": "It lies on the hexagonal site of C and the hexagonal site of C. Its own record has further notes.", "HSE06": 3.06, "DD-r²SCAN": 3.15, "HISS": 3.45, "r²SCAN": 2.57}], "agreement": {"margin": 0.03, "all methods": {"on_each_member's_sign": {"agree": 8, "disagree": 0}, "on_each_pair's_order": {"agree": 25, "disagree": 0, "too_close_to_tell": 3}}, "DD-r²SCAN against HSE06": {"on_each_member's_sign": {"agree": 8, "disagree": 0}, "on_each_pair's_order": {"agree": 26, "disagree": 0, "too_close_to_tell": 2}, "mean_difference": 0.161, "mean_absolute_difference_as_percent_of_the_mean_size": 7.7, "mean_absolute_difference_in_changes_between_members_as_percent_of_their_mean_size": 4.9}, "HISS against HSE06": {"on_each_member's_sign": {"agree": 8, "disagree": 0}, "on_each_pair's_order": {"agree": 26, "disagree": 0, "too_close_to_tell": 2}, "mean_difference": 0.369, "mean_absolute_difference_as_percent_of_the_mean_size": 17.6, "mean_absolute_difference_in_changes_between_members_as_percent_of_their_mean_size": 7.1}, "r²SCAN against HSE06": {"on_each_member's_sign": {"agree": 8, "disagree": 0}, "on_each_pair's_order": {"agree": 27, "disagree": 0, "too_close_to_tell": 1}, "mean_difference": -0.38, "mean_absolute_difference_as_percent_of_the_mean_size": 18.2, "mean_absolute_difference_in_changes_between_members_as_percent_of_their_mean_size": 8.2}}}, {"quantity": "the mean of the two charges' relaxation energies, in eV", "methods_and_checks": ["DFT, in supercells of 120 to 224 sites, with the screened hybrid HSE06, r²SCAN with 1/ε∞ of exact exchange (DD-r²SCAN), the middle-range hybrid HISS and plain r²SCAN. Each has its own band edges and its own curves, along the line between the two charges' minima. A small v is a vacancy. These missed their lab check: 20 in HSE06, mostly in GaN, were too large by 0.17 eV on average (53% of their mean), as an offset and not a factor, though changes within a host were good to 28%."], "members": [{"member": "N_C–v_C", "note": "It lies on the hexagonal site of C and the quasi-cubic site of C.", "HSE06": 0.49, "DD-r²SCAN": 0.52, "HISS": 0.57, "r²SCAN": 0.47}, {"member": "N_C–v_Si", "note": "It lies on the hexagonal site of C and the quasi-cubic site of Si. Its own record has further notes. In HISS N_C–v_Si(-1) changes its electronic state on the way to the conduction band, probably as its remaining hole hops to the carrier's atom.", "HSE06": 0.27, "DD-r²SCAN": 0.29, "HISS": 0.36}, {"member": "Be_Si–N_C", "note": "It lies on the hexagonal site of C and the hexagonal site of Si. HSE06's, DD-r²SCAN's, HISS's and r²SCAN's rest on an extended curve.", "HSE06": 0.61, "DD-r²SCAN": 0.67, "r²SCAN": 0.4}, {"member": "C_Si–N_C", "note": "It lies on the hexagonal site of C and the quasi-cubic site of Si.", "HSE06": 0.6, "HISS": 0.73, "r²SCAN": 0.58}, {"member": "F_C–N_C", "note": "It lies on the hexagonal site of C and the quasi-cubic site of C. Its own record has further notes. In F_C–N_C(0), F has left its site. In F_C–N_C(-1), F has left its site. HSE06's, HISS's and r²SCAN's rest on an extended curve.", "HSE06": 0.54, "DD-r²SCAN": 0.55, "HISS": 0.62, "r²SCAN": 0.51}, {"member": "Mg_Si–N_C", "note": "It lies on the hexagonal site of C and the quasi-cubic site of Si. Its own record has further notes.", "HSE06": 0.36, "DD-r²SCAN": 0.39, "HISS": 0.48, "r²SCAN": 0.25}, {"member": "N_C–Si_C", "note": "It lies on the hexagonal site of C and the quasi-cubic site of C. 0 is never the stable charge. HSE06's, DD-r²SCAN's, HISS's and r²SCAN's rest on an extended curve.", "HSE06": 0.73, "DD-r²SCAN": 0.76, "HISS": 0.94, "r²SCAN": 0.56}, {"member": "Cl_C–N_C", "note": "It lies on the hexagonal site of C and the hexagonal site of C. Its own record has further notes. HSE06's and r²SCAN's rest on an extended curve.", "HSE06": 0.6, "DD-r²SCAN": 0.69, "HISS": 0.71, "r²SCAN": 0.6}]}, {"quantity": "the classical barrier to capturing an electron, in eV, where the level is in the gap and the curves give one under 2.5", "methods_and_checks": ["DFT, in supercells of 120 to 224 sites, with the screened hybrid HSE06, r²SCAN with 1/ε∞ of exact exchange (DD-r²SCAN), the middle-range hybrid HISS and plain r²SCAN. Each has its own band edges and its own curves, along the line between the two charges' minima. A small v is a vacancy. These missed their lab check: half of 16 in HSE06 were 0.12 to 2.3 eV where the measured activation energy is under 0.09, so a high one doesn't show that the real capture is slow."], "members": [{"member": "N_C–v_C", "note": "It lies on the hexagonal site of C and the quasi-cubic site of C.", "r²SCAN": 0.07}, {"member": "N_C–v_Si", "note": "It lies on the hexagonal site of C and the quasi-cubic site of Si. Its own record has further notes."}, {"member": "Be_Si–N_C", "note": "It lies on the hexagonal site of C and the hexagonal site of Si."}, {"member": "C_Si–N_C", "note": "It lies on the hexagonal site of C and the quasi-cubic site of Si.", "HSE06": 0.02, "DD-r²SCAN": 0.01, "HISS": 0.02, "r²SCAN": 0.08}, {"member": "F_C–N_C", "note": "It lies on the hexagonal site of C and the quasi-cubic site of C. Its own record has further notes. In F_C–N_C(0), F has left its site. In F_C–N_C(-1), F has left its site. DD-r²SCAN's rests on an extended curve.", "HSE06": 0.08, "DD-r²SCAN": 0.01, "HISS": 0.05, "r²SCAN": 0.09}, {"member": "Mg_Si–N_C", "note": "It lies on the hexagonal site of C and the quasi-cubic site of Si. Its own record has further notes."}, {"member": "N_C–Si_C", "note": "It lies on the hexagonal site of C and the quasi-cubic site of C. 0 is never the stable charge. DD-r²SCAN's rests on an extended curve.", "DD-r²SCAN": 0.06}, {"member": "Cl_C–N_C", "note": "It lies on the hexagonal site of C and the hexagonal site of C. Its own record has further notes.", "DD-r²SCAN": 0.03, "HISS": 0.08}]}, {"quantity": "the classical barrier to capturing a hole, in eV, where the level is in the gap and the curves give one under 2.5", "methods_and_checks": ["DFT, in supercells of 120 to 224 sites, with the screened hybrid HSE06, r²SCAN with 1/ε∞ of exact exchange (DD-r²SCAN), the middle-range hybrid HISS and plain r²SCAN. Each has its own band edges and its own curves, along the line between the two charges' minima. A small v is a vacancy. These missed their lab check: half of 16 in HSE06 were 0.12 to 2.3 eV where the measured activation energy is under 0.09, so a high one doesn't show that the real capture is slow."], "members": [{"member": "N_C–v_C", "note": "It lies on the hexagonal site of C and the quasi-cubic site of C. HSE06's is not found, as too few points count. r²SCAN's rests on an extended curve."}, {"member": "N_C–v_Si", "note": "It lies on the hexagonal site of C and the quasi-cubic site of Si. Its own record has further notes."}, {"member": "Be_Si–N_C", "note": "It lies on the hexagonal site of C and the hexagonal site of Si. HSE06's, DD-r²SCAN's, HISS's and r²SCAN's rest on an extended curve.", "HSE06": 0.0, "DD-r²SCAN": 0.02, "HISS": 0.0, "r²SCAN": 0.0}, {"member": "C_Si–N_C", "note": "It lies on the hexagonal site of C and the quasi-cubic site of Si. HSE06's, DD-r²SCAN's and r²SCAN's rest on an extended curve."}, {"member": "F_C–N_C", "note": "It lies on the hexagonal site of C and the quasi-cubic site of C. Its own record has further notes. In F_C–N_C(0), F has left its site. In F_C–N_C(-1), F has left its site. HSE06's is over 2.5. r²SCAN's rests on an extended curve."}, {"member": "Mg_Si–N_C", "note": "It lies on the hexagonal site of C and the quasi-cubic site of Si. Its own record has further notes. HSE06's is 0.1 to 0.2, by where the extension begins. DD-r²SCAN's, HISS's and r²SCAN's rest on an extended curve. In HSE06 the range of the hole's barrier includes an extension from a point at which two orbitals seem to mix, which tends to be too high."}, {"member": "N_C–Si_C", "note": "It lies on the hexagonal site of C and the quasi-cubic site of C. 0 is never the stable charge. HSE06's, DD-r²SCAN's and HISS's rest on an extended curve."}, {"member": "Cl_C–N_C", "note": "It lies on the hexagonal site of C and the hexagonal site of C. Its own record has further notes. HSE06's is over 0.6."}]}]}